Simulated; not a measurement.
{"formula": "InAsO4·H2O", "space_group": "P-1", "property": "Bader charges", "method": {"name": "r²SCAN, with Bader's analysis of the density", "program": "our DFT code", "known_error": "In our tests on over 100 crystals, our DFT code's and VASP's mean charges of an element differed by 0.01 e in the median, and by about 0.3 e at most, in perchlorates, where our DFT code's match a calculation with all the electrons."}, "notes": ["A Bader charge is not an oxidation state: in a salt it's usually smaller, and in an alloy it also counts how the atoms share the space.", "Our own script averages the atoms' charges, and gives any maximum of the density on a bond between two like atoms of a non-metal or metalloid to those atoms.", "The remaining notes are on the crystal's structure and ground state.", "The gap in r²SCAN is typically 20 to 30% too narrow, by our tests."], "structure": {"cell": {"a": 5.522, "b": 5.707, "c": 6.715, "alpha": 98.67, "beta": 94.57, "gamma": 107.32}, "sites": [["In", "2i", 0.1328, 0.2271, 0.219], ["H", "2i", 0.3927, 0.8622, 0.2608], ["H", "2i", 0.428, 0.8834, 0.7905], ["As", "2i", 0.2367, 0.3795, 0.7432], ["O", "2i", 0.0557, 0.262, 0.5194], ["O", "2i", 0.1453, 0.1522, 0.889], ["O", "2i", 0.1831, 0.6417, 0.8548], ["O", "2i", 0.4177, 0.0416, 0.2703], ["O", "2i", 0.4459, 0.5661, 0.2607]], "relaxed_in": "r²SCAN", "starting_structure": "a measured one from the Crystallography Open Database"}, "values": {"mean_charges_e": {"In": 2.1, "H": 0.65, "As": 2.85, "O": -1.25}, "mean_basin_volumes_Å3": {"In": 11.6, "H": 1.6, "As": 7.7, "O": 15.3}}, "ground_state": {"method": "r²SCAN", "program": "our DFT code", "energy_above_hull_meV_per_atom": 0, "magnetic_order": "none"}, "run_times": {"this_property": ["Our DFT code, r²SCAN single point with Bader charges (18 atoms, 216 k-points): 11 s on 16 vCPUs (AMD EPYC)."]}}